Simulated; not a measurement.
{"formula": "C4H6N3NaO6", "space_group": "P2_1/c", "property": "refractive index and optical absorption", "method": {"name": "r²SCAN+rVV10 by independent particles, moved to HSE06's gap, without excitons, local fields, phonons or spin–orbit coupling", "program": "dft", "known_error": "In our tests on 54 crystals with direct gaps over 1.2 eV, it missed the refractive index measured below the gap by 3% on average, while Abbe numbers were about a quarter too high, and absorption near the edge was often only half the measured."}, "notes": ["Local fields would lower the index and the absorption most for light polarised perpendicular to its chains.", "Coordinates of k are in the reciprocal axes of the conventional cell.", "The remaining notes are on the crystal's structure and ground state.", "The gap in r²SCAN+rVV10 is typically 20 to 30% too narrow, by our tests."], "structure": {"cell": {"a": 6.653, "b": 10.549, "c": 12.77, "beta": 117.55}, "sites": [["Na", "4e", 0.2448, 0.0707, 0.4967], ["C", "4e", 0.2354, 0.1403, 0.9112], ["C", "4e", 0.2495, 0.1211, 0.0294], ["C", "4e", 0.2676, 0.0102, 0.0944], ["C", "4e", 0.2782, 0.6258, 0.5699], ["O", "4e", 0.158, 0.5444, 0.1275], ["O", "4e", 0.224, 0.2511, 0.8752], ["O", "4e", 0.2387, 0.0413, 0.8549], ["O", "4e", 0.2614, 0.6536, 0.4658], ["O", "4e", 0.2993, 0.706, 0.6431], ["O", "4e", 0.3455, 0.5945, 0.9061], ["N", "4e", 0.2436, 0.2201, 0.0936], ["N", "4e", 0.2571, 0.1689, 0.1903], ["N", "4e", 0.2711, 0.0447, 0.196], ["H", "4e", 0.1923, 0.5105, 0.2048], ["H", "4e", 0.2194, 0.6302, 0.1401], ["H", "4e", 0.249, 0.2195, 0.2597], ["H", "4e", 0.249, 0.5702, 0.4159], ["H", "4e", 0.2988, 0.5756, 0.8234], ["H", "4e", 0.3013, 0.6809, 0.9109]], "relaxed_in": "r²SCAN+rVV10", "starting_structure": "a measured one from the Crystallography Open Database"}, "values": {"refractive_index_at_long_wavelengths": 1.62, "electronic_permittivity": 2.64, "refractive_index_at_589_nm": 1.65, "refractive_index_at_589_nm_by_polarisation": {"perpendicular to the bc plane": 1.42, "along c": 1.74, "along b": 1.76}, "birefringence_at_long_wavelengths": 0.31, "birefringence_at_589_nm": 0.334, "abbe_number": 34, "onset_of_direct_absorption_at_1_per_μm_eV": 5.28, "onset_above_band_gap_eV": 0.12, "onset_of_direct_absorption_at_10_per_μm_eV": 5.57, "direct_absorption_at_589_nm_per_μm": 0, "efficiency_of_an_ideal_solar_cell_0.5_μm_thick_by_direct_absorption_percent": 0.0}, "ground_state": {"method": "r²SCAN+rVV10", "program": "dft", "energy_above_hull_meV_per_atom": 153, "magnetic_order": "none"}, "notes_on_the_results": {"notes": ["Every transition is moved up by 0.97 eV, which makes the least direct gap 5.16 eV, as in HSE06. That is also its band gap.", "The transition across r²SCAN+rVV10's least direct gap, at the zone-boundary point k = (0.5, 0, 0), is forbidden or nearly so: its Kane energy 2|p|²/m is under 0.01 eV. The first transition at that point whose mean Kane energy is 1 eV or more lies 0.60 eV higher.", "Some polarisation reaches 1 per μm at 5.25 eV, and at 5.59 eV all of them do, a spread of 0.34 eV. The first polarisation lies nearly perpendicular to the ab plane and the last at 5° from a, 80° apart.", "Up to 12 eV, the mean ε₂, smoothed by 0.1 eV, has peaks of 3.2 at 5.8 eV and 1.6 at 9.0 eV.", "The onsets share the error of HSE06's gap. In our tests on crystals other than halides to which it gave 4 to 6 eV, HSE06 missed 14 measured band gaps by 0.4 eV on average, nearly always too narrow, and 28 edges of absorption by as much, either way.", "The remaining notes are on the crystal's structure and ground state.", "Its volume ends 5% smaller than in the measured structure from which it began. The calculation leaves out thermal and zero-point expansion."]}, "run_times": {"this_property": ["HSE06 single point with band energies (80 atoms, 12 k-points, bands at 6 k-points): 46 s on 32 vCPUs (AMD EPYC).", "r²SCAN+rVV10 single point with independent-particle optics (80 atoms, 24 k-points, 12-point k-mesh for the optics, 356 bands, k·p interpolation between the k-points): 60 s on 16 vCPUs (AMD EPYC).", "r²SCAN+rVV10 single point with independent-particle optics (80 atoms, 24 k-points, 1 k-point for the optics, 120 empty bands): 57 s on 16 vCPUs (AMD EPYC).", "Together these used 56 vCPU-minutes."]}}